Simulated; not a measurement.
{"formula": "CaBe2P2", "space_group": "P-3m1", "property": "orbital make-up of the electronic states", "method": {"name": "r²SCAN, with Löwdin's projections of the states", "program": "our DFT code", "known_error": "In our tests on 61 crystals, our DFT code and VASP agreed within 0.05 eV on a centre and 1 point on a share nine times in ten, but another choice of orbitals often changes a share by 10 to 60% of itself, and typically moves a centre by 0.1 eV, or by 0.3 for an early metal's d and 0.7 for a metal's p."}, "notes": ["Our DFT code projects the states on free atoms' orbitals, made orthogonal by Löwdin's method, and our own script averages over energy, so counts and shares are approximate.", "A shell's centre is the mean energy of the middle 80% of its filled states, over all its element's atoms, and its marks are the means around their 10% and 90% points. Its count includes its share of the bonds, so a formally empty shell has one too.", "Energies are from the valence-band top, and states are counted down to −17 eV. A shell may have gaps between its marks, so its centre is a mean and needn't be a level. Weight in a distant band can pull a mark far out, and the centre too.", "The shares of the highest filled and the lowest empty state are means over any states that are degenerate with them. Those within 0.3 eV can differ, since a flatter band nearby can outweigh that state.", "The rest of the states lies in shells that aren't named, such as most elements' outer s, or in no orbital, as between the atoms. At the lowest empty state it is so large that the named shells are a poor description. Most metals' empty p shells aren't projected on, so their neighbours' counts and shares take in part of that weight.", "The empty d shell of Ca is projected on for the shares, and not for the counts.", "The d shell of Ca is wide enough to take in part of the neighbours' states, so its weight in the filled states can be too high."], "structure": {"cell": {"a": 3.742, "c": 6.604}, "sites": [["Ca", "1a", 0, 0, 0], ["Be", "2d", "1/3", "2/3", 0.3777], ["P", "2d", "1/3", "2/3", 0.7158]], "relaxed_in": "r²SCAN", "starting_structure": "a calculated one from the Materials Project"}, "values": {"filled_shells": {"P 3p": {"electrons_per_atom": 4.1, "centre_eV": -3.08, "lower_mark_eV": -5.2, "upper_mark_eV": -1.3}}, "shares_within_0.3_eV_of_the_valence_band_top_percent": {"P 3p": 87, "Ca 3d": 3, "the rest": 9}, "shares_within_0.3_eV_of_the_conduction_band_bottom_percent": {"Ca 3d": 53, "P 3p": 9, "the rest": 38}, "shares_of_the_highest_filled_state_percent": {"P 3p": 92, "the rest": 8}, "shares_of_the_lowest_empty_state_percent": {"Ca 3d": 47, "P 3p": 10, "the rest": 44}}, "ground_state": {"method": "r²SCAN", "program": "our DFT code", "energy_above_hull_meV_per_atom": 0, "magnetic_order": "none"}, "notes_on_the_results": {"notes": ["The remaining notes are on the crystal's structure and ground state.", "At its size, the gap in r²SCAN is typically 20 to 40% too narrow, by our tests, and can be under half the real one."]}, "run_times": {"this_property": ["Our DFT code, r²SCAN single point with density of states, 2 runs (5 atoms, 256 k-points, 2,601-point k-mesh for the density of states): 9 to 11 s each on 4 vCPUs (AMD EPYC).", "Of these, the runs added for the analysis of the shells (methods run: r²SCAN) used 44 vCPU-seconds.", "Of these, the runs added for the analysis of the band edges (methods run: r²SCAN) used 36 vCPU-seconds.", "A calculation may also rest on runs that weren't added for it."]}}